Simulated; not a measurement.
{"formula": "ZrNi2B2", "space_group": "I4/mmm", "property": "electric field gradients and quadrupole couplings", "method": {"name": "r²SCAN", "program": "our DFT code", "known_error": "In our tests on 74 crystals, 83 quadrupole couplings of various elements lay typically 10% from the measured ones, and within 25% four times in five, though small ones can be far off."}, "notes": ["The gradients are for atoms at rest. Vzz is the tensor's principal value of largest size. A coupling is the size of eQVzz/h, for the isotope's tabulated quadrupole moment Q (Stone, IAEA, INDC(NDS)-0833, 2021).", "The gradient at Ni is less sure than the known error says. In our repeats of gradients over 0.3 × 10²¹ V/m² that passed our other checks, our DFT code's and VASP's sizes differed by over a quarter at 17 of 48 sites of Ni and 12 of 44 of Ir, against 4% of all others."], "caution": "Some of these results are doubtful; see the notes after them.", "values": {"sites": {"Zr": {"Vzz_1e21_V_per_m2": 0.47, "asymmetry": 0.0, "isotope": "91Zr", "quadrupole_coupling_size_MHz": 2.0, "highest_NQR_line_MHz": 0.601}, "Ni": {"Vzz_1e21_V_per_m2": 0.2, "asymmetry": 0.0, "isotope": "61Ni", "quadrupole_coupling_size_MHz": 0.789, "highest_NQR_line_MHz": 0.395}, "B": {"Vzz_1e21_V_per_m2": -0.15, "asymmetry": 0.0, "Vzz_axis": "along c (towards a neighbouring B)", "isotope": "11B", "quadrupole_coupling_size_MHz": 0.15, "highest_NQR_line_MHz": 0.075}}}, "structure": {"cell": {"a": 3.433, "c": 8.732}, "sites": [["Zr", "2a", 0, 0, 0], ["Ni", "4d", 0, 0.5, 0.25], ["B", "4e", 0, 0, 0.3976]], "relaxed_in": "r²SCAN", "starting_structure": "a calculated one from the Alexandria database"}, "ground_state": {"method": "r²SCAN", "program": "our DFT code", "energy_above_hull_meV_per_atom": 29, "magnetic_order": "none"}, "notes_on_the_results": {"notes": ["By Löwdin's projections, B's p orbital along the axis of Vzz holds 0.93 electrons, and the two across it 0.95 each on average. These counts move charge from anions to cations, so they compare only between sites with like neighbours, and to about 0.03 electron. In our tests an imbalance of under 0.2 electron followed the gradient poorly.", "At Zr and Ni, a coarser mesh of k-points may change the gradient by up to a quarter, or by 0.04 × 10²¹ V/m² where it is small."]}, "run_times": {"this_property": ["Our DFT code, r²SCAN single point with electric field gradients, 2 runs (5 atoms): 17 s (4,000 k-points) and 22 s (7,776 k-points) on 4 vCPUs (AMD EPYC).", "Our DFT code, r²SCAN single point (5 atoms, 1,600 k-points): 10 s on 4 vCPUs (AMD EPYC).", "Together these used 3.3 vCPU-minutes."]}}